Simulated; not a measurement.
{"formula": "Sn(PO4)(OH)", "space_group": "P-1", "property": "electric field gradients and quadrupole couplings", "method": {"name": "r²SCAN", "program": "dft", "known_error": "In our tests on 74 crystals, 83 quadrupole couplings of various elements lay typically 10% from the measured ones, and within 25% four times in five, though small ones can be far off."}, "notes": ["The gradients are for atoms at rest. Vzz is the tensor's principal value of largest size. A coupling is the size of eQVzz/h, for the isotope's tabulated quadrupole moment Q (Stone, IAEA, INDC(NDS)-0833, 2021). A site's number counts its element's sites in the structure's order.", "Spin–orbit coupling is left out, which can move the gradients at and beside Sn. In our tests it moved some heavy elements' by next to nothing, and Bi's in Bi₂Se₃ by over half.", "Our tests had no ²H. Where water or a CH₃, NH₃ or NH₄ group turns, a measured coupling is an average, and can be far smaller.", "The remaining notes are on the crystal's structure and ground state.", "The gap in r²SCAN is typically 20 to 30% too narrow, by our tests."], "structure": {"cell": {"a": 5.286, "b": 5.315, "c": 7.49, "alpha": 106.47, "beta": 108.16, "gamma": 98.58}, "sites": [["Sn", "1a", 0, 0, 0], ["Sn", "1h", 0.5, 0.5, 0.5], ["H", "2i", 0.14, 0.5189, 0.1903], ["P", "2i", 0.406, 0.0716, 0.7387], ["O", "2i", 0.1552, 0.3651, 0.237], ["O", "2i", 0.2686, 0.153, 0.8904], ["O", "2i", 0.2741, 0.8266, 0.1503], ["O", "2i", 0.3199, 0.7625, 0.6368], ["O", "2i", 0.3243, 0.2102, 0.5842]], "relaxed_in": "r²SCAN", "starting_structure": "a calculated one from the Materials Project"}, "values": {"sites": {"Sn1": {"Vzz_1e21_V_per_m2": -1.63, "asymmetry": 0.69}, "Sn2": {"Vzz_1e21_V_per_m2": 5.23, "asymmetry": 0.54}, "H": {"Vzz_1e21_V_per_m2": 3.49, "asymmetry": 0.15, "isotope": "2H", "quadrupole_coupling_size_MHz": 0.241, "highest_NQR_line_MHz": 0.19}, "P": {"Vzz_1e21_V_per_m2": 1.64, "asymmetry": 0.17}, "O1": {"Vzz_1e21_V_per_m2": -13.4, "asymmetry": 0.41, "Vzz_axis": "at 84° to the line to its nearest atom, an H", "isotope": "17O", "quadrupole_coupling_size_MHz": 8.27, "highest_NQR_line_MHz": 2.41}, "O2": {"Vzz_1e21_V_per_m2": 11.8, "asymmetry": 0.25, "Vzz_axis": "at 14° to its shortest bond (to P)", "isotope": "17O", "quadrupole_coupling_size_MHz": 7.31, "highest_NQR_line_MHz": 2.16}, "O3": {"Vzz_1e21_V_per_m2": 10.6, "asymmetry": 0.61, "Vzz_axis": "at 17° to its shortest bond (to P)", "isotope": "17O", "quadrupole_coupling_size_MHz": 6.58, "highest_NQR_line_MHz": 1.86}, "O4": {"Vzz_1e21_V_per_m2": 11.1, "asymmetry": 0.32, "Vzz_axis": "at 18° to its shortest bond (to P)", "isotope": "17O", "quadrupole_coupling_size_MHz": 6.89, "highest_NQR_line_MHz": 2.03}, "O5": {"Vzz_1e21_V_per_m2": 11.6, "asymmetry": 0.33, "Vzz_axis": "at 15° to its shortest bond (to P)", "isotope": "17O", "quadrupole_coupling_size_MHz": 7.18, "highest_NQR_line_MHz": 2.11}}}, "ground_state": {"method": "r²SCAN", "program": "dft", "energy_above_hull_meV_per_atom": 9, "magnetic_order": "none"}, "notes_on_the_results": {"notes": ["By Löwdin's projections, O1's p orbital along the axis of Vzz holds 1.91 electrons, and the two across it 1.58 each on average; O2's p orbital along the axis of Vzz holds 1.51 electrons, and the two across it 1.81 each on average; O5's p orbital along the axis of Vzz holds 1.51 electrons, and the two across it 1.81 each on average. These counts move charge from anions to cations, so they compare only between sites with like neighbours, and to about 0.03 electron. In our tests such counts followed large changes of a gradient, but not always those of about 10%.", "The remaining notes are on the crystal's structure and ground state.", "The crystal lies 9 meV per atom above another structure of this formula, one built by analogy with a form of HSiPO₅, in space group P2_1/c."]}, "run_times": {"this_property": ["r²SCAN single point with electric field gradients (16 atoms, 245 k-points): 18 s on 16 vCPUs (Intel Xeon).", "r²SCAN single point (16 atoms, 245 k-points): 21 s on 16 vCPUs (Intel Xeon).", "Together these used 10 vCPU-minutes."]}}